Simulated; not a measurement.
{"material": "amorphous Si₈₉C₁₁ at 2.490 g/cm³", "family": "covalent amorphous films", "design": {"base": "Si", "second": "C", "second_percent": 11, "third": null, "third_percent": 0, "fourth": null, "fourth_percent": 0, "packing": 105}, "nominal_atomic_percent": {"C": 11.0, "Si": 89.0}, "method": "One cell of this glass, which learned potentials quenched from the melt and DFT then relaxed. One cell's values scatter about the glass's. Springs hindered gas molecules from forming while it was hot, and where there is Si they also hinder any O from bonding to C or H. The density is an input. So fast a quench leaves far more dangling bonds than a real film has, and the composition may really crystallise or unmix. VASP then calculated the cells in r²SCAN+rVV10 at one k-point, without spin. A cell counts as relaxed if no force is over 0.15 eV/Å. A learned potential proposes how the ions follow a strain or a field, and directions in which it slides are pinned. That can leave one cell's modulus a fifth too high. The moduli are Voigt's averages, an upper bound. Neighbours are counted within 0.4 Å of the sum of their covalent radii but not across four-membered rings, and their means are over the atoms other than hydrogen. The mean bond length averages each kind of bond's median, and leaves out bonds to hydrogen. The formation energy is from the elements' crystals and molecules, whose runs had their own cutoff and k-meshes, with no correction. The electrons' responses are plain r²SCAN's. The spectrum is of independent electrons on a finer mesh, with the empty bands raised by HSE06's shift. The index is at 633 nm, from ε∞ in a finite field, with that spectrum's dispersion. A defect's absorption can pull a cell's index below √ε∞.", "check_against_measurements": {"summary": "Against measurements on deposited films, at their measured densities, this method's mean error, and its root-mean-square error in a change, were: Young's modulus 15% high and 31% (9 cases, and 4 with no value); index 31% high and 76% (10 cases, and 7 with no value); dielectric constant κ 4% low and 23% (13 cases, and 1 with no value). Over amorphous materials of all sorts, they were 1% high and 2% for 50 bond lengths, and 1% high and 13% for 53 coordination numbers. The index did no better than predicting no change. No formation energy or thermal conductivity was compared.", "properties": {"Young's modulus": {"bar": "missed, with an error in a change of 31%, against a bar of 22% and 143% for predicting no change", "least_change_taken_as_resolved": "37%"}, "dielectric constant κ": {"bar": "missed, with an error in a change of 23%, against a bar of 15% and 40% for predicting no change", "least_change_taken_as_resolved": "27%"}, "mean bond length": {"bar": "missed, with an error in a change of 2.7% among films, against a bar of 2% and 22% for predicting no change", "least_change_taken_as_resolved": "4%"}, "mean coordination number": {"bar": "missed, with an error in a change of 13% (15% among films), against a bar of 10% and 69% for predicting no change", "least_change_taken_as_resolved": "17%"}}, "failed": {"refractive index": "an error in a change of 76%, against a bar of 3.5% and 18% for predicting no change"}}, "atoms_in_the_cell": {"C": 11, "Si": 89}, "density_g_per_cm3": 2.49, "youngs_modulus_gpa": 141.733, "mean_coordination": 4.0, "mean_bond_length_angstrom": 2.255, "formation_energy_ev_per_atom": 0.229, "pressure_gpa": 0.651, "bulk_modulus_gpa": 92.408, "shear_modulus_gpa": 56.95, "hse06_gap_between_levels_at_gamma_ev": 0.317, "failures": ["It gave no response to a field. Its ε∞ was very uneven or far too large, as a level in the gap can make it, and is left out."], "structure_from_the_learned_potential": {"cubic_cell_side_angstrom": 12.062, "positions_angstrom": {"C": [[4.136, 1.681, 7.558], [4.627, 7.707, 6.06], [5.482, 3.878, 9.624], [4.429, 5.326, 3.827], [4.734, 4.569, 6.689], [7.169, 4.231, 4.702], [6.85, 2.693, 7.265], [6.101, 0.84, 9.729], [6.811, 5.955, 7.612], [6.01, 3.413, 1.904], [4.888, 2.361, 4.714]], "Si": [[4.529, 5.877, 0.152], [2.979, 0.143, 10.559], [4.392, 8.869, 4.558], [9.141, 4.767, 10.083], [8.482, 11.032, 0.187], [5.179, 5.291, 8.402], [2.131, 3.404, 9.624], [11.055, 1.719, 2.94], [7.202, 9.584, 7.843], [7.071, 3.821, 10.674], [10.252, 6.872, 7.265], [0.861, 8.94, 9.376], [8.426, 5.469, 4.106], [11.963, 6.813, 9.124], [1.564, 9.685, 7.288], [11.336, 3.465, 6.331], [9.157, 10.226, 2.297], [6.442, 7.586, 6.62], [11.049, 11.516, 2.379], [3.209, 9.054, 0.519], [11.814, 6.13, 3.383], [6.602, 4.393, 6.495], [1.854, 5.619, 6.077], [0.112, 4.469, 0.341], [4.09, 5.9, 5.53], [7.743, 1.611, 10.166], [1.238, 2.543, 3.371], [5.56, 9.012, 0.978], [6.421, 0.181, 2.646], [5.535, 3.897, 3.711], [7.573, 10.684, 3.919], [10.286, 3.371, 8.535], [9.475, 0.96, 11.53], [9.512, 2.464, 1.225], [3.72, 11.155, 5.106], [8.507, 10.514, 6.138], [3.371, 6.69, 9.058], [2.627, 1.347, 8.571], [2.734, 9.906, 10.485], [3.444, 5.819, 2.396], [1.283, 9.375, 1.868], [1.632, 0.778, 0.247], [0.141, 11.062, 0.399], [6.363, 8.787, 3.316], [8.38, 6.363, 8.575], [6.598, 4.825, 0.775], [7.447, 2.199, 2.248], [3.858, 2.952, 6.196], [0.087, 9.185, 5.47], [9.499, 8.129, 1.214], [4.688, 9.335, 9.441], [8.021, 2.536, 4.466], [11.302, 10.285, 10.336], [6.211, 11.192, 0.6], [11.748, 7.608, 1.465], [2.753, 7.925, 3.172], [2.945, 1.586, 2.019], [4.911, 0.085, 6.845], [4.1, 3.931, 10.908], [4.681, 2.572, 0.738], [10.153, 1.844, 5.139], [0.44, 6.546, 11.49], [2.723, 7.133, 11.294], [1.583, 5.379, 8.402], [1.211, 12.009, 7.318], [11.25, 11.921, 8.531], [11.062, 1.676, 9.933], [1.249, 4.682, 2.346], [3.619, 8.421, 7.514], [5.111, 0.665, 11.327], [10.49, 5.416, 5.281], [9.868, 4.604, 0.326], [9.586, 0.332, 6.887], [6.365, 1.591, 5.761], [0.679, 2.594, 11.204], [5.827, 11.259, 8.762], [0.612, 10.675, 3.77], [8.454, 2.066, 7.99], [9.861, 8.676, 5.796], [5.846, 7.84, 10.979], [5.574, 2.297, 8.592], [7.853, 8.285, 9.71], [1.548, 3.374, 5.575], [4.428, 0.823, 3.678], [9.372, 9.197, 11.148], [1.671, 0.286, 4.992], [7.884, 7.62, 4.722], [8.541, 5.945, 1.72], [1.137, 7.317, 4.714]]}}, "structure_relaxed_by_dft": {"cubic_cell_side_angstrom": 12.062, "positions_angstrom": {"C": [[4.134, 1.684, 7.563], [4.626, 7.719, 6.073], [5.48, 3.89, 9.621], [4.465, 5.36, 3.809], [4.73, 4.571, 6.673], [7.197, 4.215, 4.707], [6.864, 2.692, 7.269], [6.099, 0.827, 9.739], [6.807, 5.965, 7.611], [6.006, 3.4, 1.896], [4.908, 2.358, 4.722]], "Si": [[4.651, 5.964, 0.103], [2.946, 0.122, 10.541], [4.397, 8.906, 4.574], [9.181, 4.741, 10.062], [8.457, 11.056, 0.193], [5.168, 5.292, 8.385], [2.118, 3.426, 9.641], [11.075, 1.749, 2.926], [7.217, 9.582, 7.86], [7.092, 3.816, 10.659], [10.227, 6.875, 7.249], [0.862, 8.912, 9.398], [8.428, 5.472, 4.09], [11.899, 6.793, 9.09], [1.563, 9.68, 7.31], [11.359, 3.467, 6.304], [9.143, 10.258, 2.303], [6.448, 7.61, 6.629], [11.05, 11.534, 2.398], [3.213, 9.012, 0.574], [11.825, 6.084, 3.328], [6.605, 4.389, 6.497], [1.838, 5.592, 6.034], [0.126, 4.48, 0.32], [4.092, 5.917, 5.521], [7.739, 1.614, 10.176], [1.255, 2.59, 3.301], [5.565, 9.034, 0.997], [6.45, 0.195, 2.661], [5.549, 3.901, 3.721], [7.579, 10.707, 3.941], [10.322, 3.339, 8.526], [9.466, 0.976, 11.547], [9.518, 2.483, 1.233], [3.741, 11.182, 5.103], [8.51, 10.518, 6.147], [3.335, 6.664, 9.022], [2.611, 1.369, 8.57], [2.715, 9.877, 10.529], [3.501, 5.886, 2.371], [1.214, 9.371, 1.868], [1.648, 0.752, 0.267], [0.132, 11.071, 0.411], [6.359, 8.814, 3.323], [8.383, 6.34, 8.583], [6.618, 4.791, 0.769], [7.461, 2.208, 2.251], [3.86, 2.951, 6.184], [0.068, 9.162, 5.474], [9.482, 8.14, 1.255], [4.66, 9.343, 9.471], [8.026, 2.505, 4.477], [11.303, 10.246, 10.384], [6.173, 11.229, 0.617], [11.718, 7.58, 1.481], [2.776, 7.975, 3.162], [2.951, 1.56, 2.028], [4.919, 0.085, 6.856], [4.097, 3.979, 10.905], [4.647, 2.601, 0.738], [10.178, 1.834, 5.126], [0.374, 6.558, 11.453], [2.659, 7.147, 11.23], [1.535, 5.371, 8.369], [1.182, 11.984, 7.391], [11.221, 11.859, 8.555], [11.076, 1.636, 9.947], [1.331, 4.711, 2.282], [3.614, 8.422, 7.529], [5.066, 0.68, 11.315], [10.512, 5.416, 5.242], [9.879, 4.611, 0.316], [9.595, 0.331, 6.882], [6.386, 1.572, 5.775], [0.689, 2.57, 11.23], [5.821, 11.244, 8.765], [0.591, 10.653, 3.787], [8.467, 2.062, 7.998], [9.835, 8.665, 5.776], [5.865, 7.874, 11.003], [5.572, 2.3, 8.596], [7.883, 8.266, 9.72], [1.565, 3.313, 5.544], [4.463, 0.834, 3.667], [9.358, 9.186, 11.189], [1.641, 0.226, 5.081], [7.874, 7.623, 4.696], [8.533, 5.943, 1.708], [1.114, 7.3, 4.684]]}}, "run_times": ["melt and quenches on learned NEPs in LAMMPS, and an anneal on PET-MAD-S 1.6, 6 runs (100 atoms): 2,703 to 3,887 s each on 4 vCPUs (AMD EPYC, Intel Xeon).", "r²SCAN+rVV10 relaxation in VASP, 6 runs (100 atoms): 352 to 1,678 s each on 16 vCPUs (AMD EPYC, Intel Xeon).", "r²SCAN response to a field in VASP, 2 runs (100 atoms): 1,464 to 2,210 s each on 16 vCPUs (AMD EPYC, Intel Xeon).", "r²SCAN+rVV10 force constants in VASP, 2 runs (100 atoms): 431 to 1,082 s each on 16 vCPUs (AMD EPYC).", "r²SCAN+rVV10 elastic constants in VASP, 6 runs (100 atoms): 597 to 1,738 s each on 16 vCPUs (AMD EPYC).", "HSE06 levels in VASP, 4 runs (100 atoms): 67 to 183 s each on 16 vCPUs (AMD EPYC).", "r²SCAN optical spectrum in VASP, 4 runs (100 atoms): 329 to 742 s each on 16 vCPUs (AMD EPYC, Intel Xeon).", "r²SCAN response to a field in VASP, with no result, 2 runs: 83 to 98 s each on 16 vCPUs (AMD EPYC)."]}